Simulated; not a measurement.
{"property": "capture of carriers at a defect's level", "host": "wurtzite GaN", "formula": "GaN", "space_group": "P6_3mc", "defect": "Au on a site of Ga", "symbol": "Au_Ga", "level": "(-1/-2)", "series": ["Capture at the levels of Au_Ga in wurtzite GaN", "Capture at the (-1/-2) level of Au_Ga in wurtzite GaN, alone and with a neighbouring defect", "Capture at the (-1/-2) level of defects on a site of Ga in wurtzite GaN", "Capture at the (-1/-2) level of Au on a cation's site, in several hosts"], "method": "Every value is calculated by DFT, and not measured, in our plane-wave PAW DFT code. Each is under its method's name: the screened hybrid HSE06; DD-r²SCAN, which is r²SCAN with a share of 1/ε∞ = 0.184 of unscreened exact exchange; the middle-range hybrid HISS; or plain r²SCAN, whose gap is too narrow. The cell has 156 sites, on r²SCAN's lattice, with one mean-value k-point and smooth cutoffs centred on 480 eV (HSE06 and HISS) and 510 eV (DD-r²SCAN and r²SCAN). Each charge's start came from a search of many sites, shapes and spins in r²SCAN and HSE06. HSE06 relaxed those starts. To find two states that a downhill path joins, one charge's structure is then given the other charge and relaxed. Each method relaxed both states at those spins, and followed each along the line through the minima, with closed shells kept unpolarised. Lower electronic states were searched for at both minima's structures, and not at the other points. The points take a looser SCF tolerance than the default, which moved a test's energy by under 0.2 meV. Where the carrier leaves its orbital on the defect, the difference of the two curves is extended as a straight line. Levels have Kumagai and Oba's correction (Phys. Rev. B 89, 195205), and count from that method's own band edges. The ions beyond the cell are added, as a second vibration that a point charge displaces, to the relaxation energies, Huang–Rhys factors, light, barriers and cross-sections. Cross-sections follow Alkauskas, Yan and Van de Walle (Phys. Rev. B 90, 075202), on each method's anharmonic curves. All take HSE06's electron–phonon coupling with the bands within 26 meV of the edge, uncorrected for the cell's charge, and a point charge's Sommerfeld factor at HSE06's harmonic mean mass. That analysis is by our own code. There is no spin–orbit coupling, dispersion term, vibrational entropy or narrowing of the gap by vibrations.", "lab_check": {"result": "This kind missed most of the marks that were set before it was compared with measurements. Only its levels passed. The figures are HSE06's, mostly for Si, Ge and GaN, and no gate oxide or silicon nitride was checked.", "levels": "Passed in HSE06 and DD-r²SCAN, and missed in the other two. 55 of 57 were found, and missed by 0.13 eV on average (10% of the gap), and by up to 0.67. DD-r²SCAN's missed by 0.13, HISS's by 0.18 and r²SCAN's by 0.28. Differences within a host missed by 0.14 eV, which is 90% of their mean size, though those over 0.2 eV had the right sign in 93% of pairs. The only three in oxides (Ga₂O₃ and ZnO) were all about 0.4 eV too shallow (34 to 71% of their depth). HSE06's gaps of GaN and AlN are 8% too narrow, and the other hybrids' 5 to 16% too wide. Oxides' gaps may be further off.", "relaxation_energies": "Missed. 20 were too large by 0.17 eV on average (53% of the measured mean), as an offset and not a factor, and the other hybrids' were larger still. In GaN about 0.07 eV of that comes from how the measured ones are defined. Changes within a host were good to 28%, and those over 0.1 eV had the right sign in 96% of pairs. Ten phonon energies were 37% too low, largely as they leave out the ions beyond the cell.", "light": "Missed. All 16 energies were too low, by 0.45 eV on average (17%; DD-r²SCAN's missed by 12% and HISS's by 11%) and by up to 1.3 in ZnO, though changes over 0.2 eV within a host all had the right sign. Ten widths in GaN were within 11% on average, but their order was unreliable.", "cross_sections": "Missed badly. 30 of 44 got a value. The 16 that release under three times their relaxation energy were off by a median factor of 10, and by up to 10⁵. The other 14 were off by a median factor of about 6,000, and by up to 10¹⁰ or more, nearly all too low, as were all 7 at attractive centres.", "barriers": "Missed. The cross-sections' own had a value for only 11, which missed by 0.02 eV on average, or as much as their size. Of the 16 classical barriers on the curves, 8 were under 0.1 eV, and the rest were 0.12 to 2.3 eV. So a high barrier or a small cross-section here doesn't show that the real capture is slow."}, "known_error": "A random sample, of 69 levels of 25 defects, was repeated in HSE06 in a cell about twice as large, at one k-point. In gaps over 2 eV the levels moved by 0.3% of the gap on average, the relaxation energies by 1.5% of their mean and the barriers by 5% of theirs. In narrower gaps those were 1.3%, 7% and 27%, the last mostly in a few cases. Cross-sections typically moved under twofold, but at worst by over 10⁵ (in Ge). By the later, fuller set of those repeats, about one in nine distances between the minima, and one in seven Huang–Rhys factors, moved by 10% or more. Searching 26 crossings in all coordinates changed their barriers by about 20% of their mean, and lowered 5 by over 0.1 eV. In a small cell, VASP's HSE06 repeated 172 sums of the two relaxation energies to 0.3% of their mean in the wider gaps, and to 0.5% in the narrower. In one more it ended in another electronic state, and was 55% higher. A barrier that rests on an extended curve is rough. Searching 47 defects again, with three times the random moves, found a state that was over 0.1 eV lower at 5 of their 154 stable charges (3%), all in oxides.", "definitions": "Q is the mass-weighted distance along the straight line from the higher charge's minimum (x = 0) to the lower's (x = 1). A charge's relaxation energy is its energy at the other's structure above its own minimum. Its phonon energy is from the cell's curvature along Q about that minimum, and its Huang–Rhys factor counts the phonons in its relaxation. A barrier on the curves is the least classical energy at which the two states meet, with the carrier at its band's edge. Tunnelling or a crossing off the line can make a real activation energy far lower, and a repulsive centre's field adds to it. Marcus's is (released − λ)²/4λ, for the mean relaxation energy λ, where the two are within twofold. A capture is inverted if it releases more than the final charge's relaxation energy. Light's energies are vertical ones, between the level and that band's edge. They're given where they lie in the gap and both charges keep the carrier on the defect, and don't show that it glows. A width is at half height, for a Gaussian. It takes one vibration along the line for all those in the cell, and so is narrower than they would give wherever soft and stiff ones both take part. A cross-section is for direct capture by many phonons alone, into one final structure, and is the coefficient over √(3kT/m), with the density-of-states mass. It leaves out capture through excited or hydrogen-like states, other vibrations, Auger capture and light, so a real one can be far larger. The carrier is taken to be in its band, though many oxides trap holes by themselves. A host's atom between the sites, with an empty site beside it, has sometimes just swung aside by about 1 Å, with its bonds whole. A small v is a vacancy.", "notes_with_values_in_HSE06_unless_they_name_another_method": ["Some of these results are doubtful; see the notes after them."], "band_gap_eV": {"HSE06": 3.21, "DD-r²SCAN": 3.69, "HISS": 4.06, "r²SCAN": 2.36}, "level_above_valence_band_eV": {"HSE06": 2.21, "DD-r²SCAN": 2.45, "HISS": 2.59, "r²SCAN": 1.79}, "distance_between_the_minima_u½Å": {"HSE06": 2.85, "DD-r²SCAN": 2.92, "HISS": 2.54, "r²SCAN": 1.53}, "longest_move_of_an_atom_Å": {"HSE06": 0.17, "DD-r²SCAN": 0.18, "HISS": 0.2, "r²SCAN": 0.08}, "part_of_each_relaxation_energy_from_ions_beyond_the_cell_eV": 0.14, "states": [{"charge": -1, "net_spin_μB": 1, "structure_in_HSE06": "One Au lies on a 4-fold site of Ga, with 4 N at 2.12 to 2.36 Å.", "relaxation_energy_eV": {"HSE06": 0.49, "DD-r²SCAN": 0.49, "HISS": 0.61, "r²SCAN": 0.41}, "phonon_energy_meV": {"HSE06": 20, "DD-r²SCAN": 20, "HISS": 25, "r²SCAN": 32}, "Huang_Rhys_factor": {"HSE06": 19.0, "DD-r²SCAN": 19.0, "HISS": 20.0, "r²SCAN": 9.8}}, {"charge": -2, "net_spin_μB": 0, "structure_in_HSE06": "One Au lies on a 4-fold site of Ga, with 4 N at 2.19 to 2.30 Å.", "relaxation_energy_eV": {"HSE06": 0.51, "DD-r²SCAN": 0.52, "HISS": 0.59, "r²SCAN": 0.44}, "phonon_energy_meV": {"HSE06": 20, "DD-r²SCAN": 19, "HISS": 24, "r²SCAN": 32}, "Huang_Rhys_factor": {"HSE06": 20.0, "DD-r²SCAN": 21.0, "HISS": 20.0, "r²SCAN": 11.0}}], "electron_capture": {"reaction": "Au_Ga(-1) + e⁻ → Au_Ga(-2)", "centre": "repulsive", "energy_released_eV": {"HSE06": 1.0, "DD-r²SCAN": 1.24, "HISS": 1.46, "r²SCAN": 0.57}, "barrier_on_the_curves_eV": {"r²SCAN": 0.01}, "Marcus's_barrier_eV": {"HSE06": 0.13, "DD-r²SCAN": 0.27, "HISS": 0.31, "r²SCAN": 0.01}, "emitted_light_eV": {"HSE06": 0.49, "DD-r²SCAN": 0.72, "HISS": 0.87, "r²SCAN": 0.13}, "its_width_at_0_K_eV": {"HSE06": 0.33, "DD-r²SCAN": 0.33, "HISS": 0.36}, "absorbed_light_that_frees_the_carrier_eV": {"HSE06": 1.49, "DD-r²SCAN": 1.73, "HISS": 2.07, "r²SCAN": 0.98}, "doubts_on_the_cross_section": "With the coupling at Au_Ga(-1) instead, HSE06 gives 2.6e-18 cm².", "direct_multiphonon_cross_section_at_300_K_cm²": {"HSE06": 3.1e-17, "DD-r²SCAN": 1.6e-18}, "its_range_among_the_hybrids_in_decades": 1.3, "in_HSE06": {"coupling_eV_per_u½Å": 0.037, "coupling_taken_at": "Au_Ga(-2)", "Sommerfeld_factor_at_300_K": 0.034, "coefficient_at_300_K_cm³_per_s": 8.1e-10, "cross_section_cm²": {"150 K": 5.6e-18, "450 K": 8.4e-17}, "its_activation_energy_near_300_K_eV": 0.06}}, "hole_capture": {"reaction": "Au_Ga(-2) + h⁺ → Au_Ga(-1)", "centre": "attractive", "energy_released_eV": {"HSE06": 2.21, "DD-r²SCAN": 2.45, "HISS": 2.59, "r²SCAN": 1.79}, "barrier_rests_on_an_extended_curve_in": "HSE06, DD-r²SCAN, HISS and r²SCAN", "Marcus's_barrier_eV": {"HSE06": 1.47, "DD-r²SCAN": 1.88, "HISS": 1.65, "r²SCAN": 1.1}, "emitted_light_eV": {"HSE06": 1.73, "DD-r²SCAN": 1.96, "HISS": 1.98, "r²SCAN": 1.38}, "its_width_at_0_K_eV": {"HSE06": 0.32, "DD-r²SCAN": 0.32, "HISS": 0.37, "r²SCAN": 0.33}, "absorbed_light_that_frees_the_carrier_eV": {"HSE06": 2.72, "DD-r²SCAN": 2.97, "HISS": 3.19, "r²SCAN": 2.24}, "doubts_on_the_cross_section": "In HSE06 the capture releases over three times its relaxation energy, where one vibration gives far too little, and other routes usually take over. An attractive centre often captures much faster through its hydrogen-like states.", "direct_multiphonon_cross_section_at_300_K_cm²": {"HSE06": "under 1e-24", "DD-r²SCAN": "under 1e-24"}, "in_HSE06": {"coupling_eV_per_u½Å": 0.011, "coupling_taken_at": "Au_Ga(-1)", "Sommerfeld_factor_at_300_K": 23.0}}, "agreement_between_methods": {"the_level_lies": {"in the gap's upper half": "HSE06, DD-r²SCAN, HISS and r²SCAN"}, "the_lower_barrier_on_the_curves_is": {"the electron's": "HSE06, DD-r²SCAN, HISS and r²SCAN"}, "the_electron's_capture_is": {"inverted": "HSE06, DD-r²SCAN, HISS and r²SCAN"}, "the_hole's_capture_is": {"inverted": "HSE06, DD-r²SCAN, HISS and r²SCAN"}, "range_of_λ_among_the_hybrids_as_percent_of_its_mean": 19}, "atoms_in_HSE06": {"orbital_that_takes_the_carrier": "By Löwdin's projections at x = 0.5 and one k-point, which can make like atoms differ, it has 35% on Au1 (mostly d), 29% on N3 (mostly p), 10% on N2 (mostly p) and 7% on N1 (mostly p), and 2% on the half of the atoms that is furthest from the defect.", "bonds_and_near_distances_that_change_most_Å_from_-1_to_-2": ["N2–Au1 2.131 → 2.283", "N3–Au1 2.201 → 2.301", "N1–Au1 2.119 → 2.190", "N4–Au1 2.364 → 2.303", "Ga2–N3 1.924 → 1.868", "N1–Ga1 1.929 → 1.874"], "columns": "atom | place at x = 0, in Å from the defect's middle | move to x = 1, in Å | moments at x = 0 and 1, in μB | Bader charges likewise", "nearest_atoms": ["Au1 | 0.00 0.00 0.00 | 0.07 -0.16 0.00 | 0.40 0.00 | 0.43 0.15", "N3 | -1.67 -1.16 -0.84 | -0.09 -0.07 -0.07 | 0.25 0.00 | -1.46 -1.61", "N4 | 1.84 -1.20 -0.87 | 0.05 -0.03 -0.04 | 0.01 0.00 | -1.62 -1.61", "Ga1 | 0.05 1.63 2.46 | 0.01 0.03 0.00 | 0.01 0.00 | 1.69 1.70", "Ga2 | -1.52 -1.09 -2.76 | -0.02 -0.01 0.00 | 0.01 0.00 | 1.69 1.69"]}, "curves_in_HSE06": {"columns": "x | Q in u½Å | the cell's energy in eV above its own minimum, of Au_Ga(-1) | of Au_Ga(-2). Brackets mark a point that the curve leaves out, as one charge's electrons are changing their state there or before it, and a dash one that wasn't obtained.", "points": ["-2.36 | -6.73 | 2.624 | 4.430", "-1.79 | -5.09 | 1.422 | 2.953", "-1.21 | -3.45 | 0.620 | 1.818", "-0.61 | -1.75 | 0.152 | 0.959", "0.00 | 0.00 | 0.000 | 0.368", "0.25 | 0.71 | 0.023 | 0.207", "0.50 | 1.42 | 0.091 | 0.093", "0.75 | 2.14 | 0.200 | 0.023", "1.00 | 2.85 | 0.343 | 0.000", "1.62 | 4.60 | (0.777) | 0.142", "2.26 | 6.44 | – | 0.603", "2.92 | 8.31 | – | 1.399", "3.61 | 10.29 | – | 2.596"]}, "host_crystal": {"primitive_cell_Å": ["3.1839 0.0000 0.0000", "-1.5920 2.7574 0.0000", "0.0000 0.0000 5.1846"], "supercell_matrix": [[3, -1, 1], [-2, -3, 2], [1, -2, -2]], "nearest_image_Å": 12.6, "means_over_directions_in_r²SCAN": {"optical_permittivity": 5.43, "static_permittivity": 9.95, "mean_longitudinal_optical_phonon_meV": 91}, "masses_of_one_band_and_valley_in_HSE06": {"electron": {"density_of_states": 0.2, "harmonic_mean": 0.2}, "hole": {"density_of_states": 1.4, "harmonic_mean": 0.51}}}, "notes_on_the_results": {"notes_with_values_in_HSE06_unless_they_name_another_method": ["In HISS and r²SCAN an atom ended over 0.25 Å from its start, so the values are for another structure than HSE06's."]}, "run_times": ["HSE06 relaxation and search for lower electronic states in our DFT code, 3 runs (156 atoms): 22 to 47 s each on one H200.", "HSE06 in our DFT code: both charges' relaxations, the points of both curves, and the searches for lower electronic states (156 atoms): 215 s on one H200.", "HSE06 relaxation of the perfect supercell, and band edges in the primitive cell, in our DFT code (156 atoms): 19 s on one H200.", "HSE06 electron–phonon couplings with the band edges in our DFT code (156 atoms): 115 s on one H200.", "DD-r²SCAN in our DFT code: both charges' relaxations, the points of both curves, and the searches for lower electronic states (156 atoms): 248 s on one H200.", "DD-r²SCAN relaxation of the perfect supercell, and band edges in the primitive cell, in our DFT code (156 atoms): 17 s on one H200.", "HISS in our DFT code: both charges' relaxations, the points of both curves, and the searches for lower electronic states (156 atoms): 419 s on one H200.", "HISS relaxation of the perfect supercell, and band edges in the primitive cell, in our DFT code (156 atoms): 28 s on one H200.", "r²SCAN in our DFT code: both charges' relaxations, the points of both curves, and the searches for lower electronic states (156 atoms): 471 s on 32 vCPUs (AMD EPYC).", "r²SCAN relaxation of the perfect supercell, and band edges in the primitive cell, in our DFT code (156 atoms): 12 s on one H200."]}